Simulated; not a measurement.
{"step": "CCHCH2O* → CH2CHC* + O*", "face": "Pt(111)", "about": "Part of a network of reactions for the thermal atomic layer deposition of Pt on itself. The slab was cut from the crystal at rev-vdW-DF2's lattice (a = 3.954 Å), and is 6.8 Å thick, with its lowest 50% of atoms held. In rev-vdW-DF2's tests of this slab with Cl, CO and an adatom, a finer k-mesh than the energies' moved an energy of adsorption by up to 0.02 eV (1.5%), a wider cell (where the site was the same) by 0.03 eV (1.7%), and more held layers by 0.04 eV (2.7%), where the percentages are of those energies' mean size.", "method": "Plane-wave PAW DFT in our DFT code. rev-vdW-DF2 made the structures and vibrations, from starts that learned potentials proposed, and r²SCAN+rVV10, optB88-vdW and RPBE are single points on those structures. optB88-vdW is close kin to rev-vdW-DF2, so their agreement shows little, and RPBE has no dispersion, so it binds large fragments too weakly. A star marks what is adsorbed. Each fragment is alone in its cell on a clean face, where a film that grows is crowded and rough. Energies are electronic, with no zero-point energy unless they say so. The slab is Pt76, with its lowest 38 atoms held, in a cell of 1.29 nm² by 25 Å, with a dipole correction. Its k-mesh is 2×2 shifted for structures and 3×3 shifted for energies, which are extrapolated from a Gaussian smearing of 0.2 eV. Each energy had a search for lower electronic states. rev-vdW-DF2's also tested for a magnet, and the other methods have spin only where it found one. Wavenumbers are with the slab held still, so by the reduced mass the stretch of a bond to one of its atoms is too low, by up to about half where that atom is much the lighter. Reactants and products are each at their lowest found, and apart, from runs that aren't among those timed here. Atoms count as bonded within 1.22 times the sum of their covalent radii plus 0.1 Å, and hollows of different stacking aren't told apart.", "search": "The learned potential PET-MAD began 18 scans and 40 guesses with the bonds half made, and refined the lowest, which it also tried at 24 other places. Another learned potential climbed from 32 copies of the lowest tops. DFT tried 4 of the lowest paths, and a lower one may exist. Moves between sites and conformers are taken to be faster than the step. One calculator jumped between all these structures, which is the likely cause of any warning on its trajectory's energy.", "known_errors": ["Against 15 barriers of small molecules on Ru, Rh, Ir and NiAl, derived from measurements (three are those of functionals that match molecular beams, one of them RPBE), the mean absolute error was 0.41 eV (46% of the mean size) in rev-vdW-DF2, 0.50 (55%) in r²SCAN+rVV10, 0.35 (39%) in optB88-vdW and 0.16 (18%) in RPBE. On average rev-vdW-DF2 put the 7 from the gas 0.56 eV (77%) too low, the 5 splittings on the surface 0.29 eV (31%) too low and the 3 recombinations 0.28 eV (22%) too high. In rev-vdW-DF2, 29 differences between them of over 0.2 eV (0.87 on average) were 58% off, and 86% had the right sign. So rev-vdW-DF2 missed our pass mark (0.2 eV and 25%, with differences under 50% off and 85% right in sign). RPBE met it. Trends between faces are barely tested. No measured case had a halogen, a precursor or a large ligand, or was on Mo or a silicide.", "A random 162 steps were searched again on PET-MAD alone, about three times as hard and from another seed. In rev-vdW-DF2 its top was over 0.1 eV lower (about 14% of a typical barrier) in 24, and that much higher in 11. Only 10 of the lower ones were converged saddles that lead to the products, and those were at most 0.5 eV lower.", "As a test of the program alone, VASP made r²SCAN+rVV10 single points on the same structures for 1099 steps of smaller fragments without spin. Its barriers differed from our DFT code's by a mean 0.004 eV (0.6% of their mean size), and by at most 0.03."], "outcome": "The top is a saddle that was converged on DFT's forces, with a negative curvature along its mode. DFT relaxations from its two sides gave the structures before and after it. Those could stop at 0.05 eV/Å, so either may be a shelf and no true minimum.", "top_above_the_reactants_eV": {"rev-vdW-DF2": 1.14, "r²SCAN+rVV10": 1.25, "optB88-vdW": 1.08, "RPBE": 1.17, "range": "0.17 eV, 15% of their mean size (0.17 eV without RPBE)"}, "reaction_energy_eV": {"rev-vdW-DF2": -0.12, "r²SCAN+rVV10": -0.28, "optB88-vdW": -0.09, "RPBE": 0.06, "range": "0.34 eV, 247% of their mean size (0.19 eV without RPBE)", "signs": "differ, but only by RPBE's"}, "rates": {"about": "By transition-state theory, at kT/h over the highest in free energy of the top and the two sides, with no tunnelling, diffusion or count of equivalent paths. Where two fragments meet, a constant is per site, and is to be multiplied by both coverages. The adsorbate's atoms vibrate harmonically on a rigid slab, with imaginary modes and those under 50 cm⁻¹ raised to that, which understates the entropy of what is loosely bound.", "°C": [200, 300, 400], "forward": {"rev-vdW-DF2_zero_point_change_to_the_top_eV": -0.06, "rev-vdW-DF2_prefactor_over_the_top_at_300_°C_per_s": "1.2e+13", "log10_rate_constant_per_s": {"rev-vdW-DF2": [1.6, 3.6, 5.1], "r²SCAN+rVV10": [0.3, 2.6, 4.3], "optB88-vdW": [2.1, 4.1, 5.5], "RPBE": [1.2, 3.3, 4.8], "range": [1.8, 1.5, 1.2], "range_without_RPBE": [1.8, 1.5, 1.2]}}, "backward": {"rev-vdW-DF2_zero_point_change_to_the_top_eV": -0.02, "rev-vdW-DF2_prefactor_over_the_top_at_300_°C_per_s": "2.3e+13", "log10_rate_constant_per_s": {"rev-vdW-DF2": [0.1, 2.5, 4.1], "r²SCAN+rVV10": [-2.7, 0.1, 2.1], "optB88-vdW": [1.1, 3.3, 4.8], "RPBE": [1.7, 3.8, 5.2], "range": [4.4, 3.7, 3.1], "range_without_RPBE": [3.8, 3.2, 2.7]}}}, "in_rev-vdW-DF2": {"apart": {"CCHCH2O*": "C to 3 Pt; C to 1 Pt; O to 1 Pt", "CH2CHC*": "C to 3 Pt; C to 1 Pt (×2)", "O*": "O to 3 Pt"}, "along_the_path": {"before": {"eV_against_the_top_on_the_structures_mesh": -1.09, "parting_C4–O7_Å": 1.41, "bonded": "C to 3 Pt; C to 1 Pt; O to 1 Pt"}, "top": {"eV_against_the_top_on_the_structures_mesh": 0.0, "parting_C4–O7_Å": 2.19, "bonded": "C to 3 Pt; C to 1 Pt; O to 2 Pt"}, "after": {"eV_against_the_top_on_the_structures_mesh": -0.83, "parting_C4–O7_Å": 3.98, "bonded": "C to 3 Pt; O to 3 Pt"}}, "at_the_top": {"bonds_to_the_slab_Å": {"C1–Pt(s)": [1.98, 1.99, 2.08], "C2–Pt(s)": [2.44], "O7–Pt(s)": [2.02, 2.03]}, "own_bonds_Å": {"C1–C2": 1.43, "C2–H3": 1.09, "C2–C4": 1.39, "C4–H5": 1.09, "C4–H6": 1.09}, "bader_charge_e": -0.64, "bader_charges_e": {"C1": -0.24, "C2": -0.02, "H3": 0.07, "C4": 0.07, "H5": 0.07, "H6": 0.08, "O7": -0.68}, "work_function_eV": {"clean": 5.95, "with_it": 5.43}, "d_band_centre_of_the_bonded_atoms_when_clean_eV": -2.18, "largest_move_of_a_slab_atom_Å": 0.16, "wavenumbers_cm-1": "264i 132 166 274 311 346 414 418 454 612 667 873 951 979 1143 1210 1361 1446 3046 3062 3165", "structure_Å": "C1 0.00 0.00 1.18; C2 0.88 0.11 2.30; H3 1.31 -0.81 2.69; C4 1.23 1.33 2.88; H5 1.95 1.35 3.70; H6 0.60 2.21 2.74; O7 2.53 2.46 1.52; Pt(s) -0.69 -1.55 0.14; Pt(s) -1.01 1.33 0.12; Pt(s) 1.71 0.05 0.00; Pt(s) 1.30 3.07 0.05; Pt(s) 3.88 1.85 0.14"}}, "run_times": ["a search for a fragment's poses with the learned potential PET-MAD (83 atoms): 543 s on 16 vCPUs (AMD EPYC).", "a search for a step's saddles with the learned potential PET-MAD (83 atoms): 1,207 s on 16 vCPUs (Intel Xeon).", "rev-vdW-DF2 search for a saddle and its ends in our DFT code, with the learned potential PET-MAD choosing the steps, 2 runs (83 atoms): 523 to 1,357 s each on 16 vCPUs (AMD EPYC).", "rev-vdW-DF2 relaxation of a slab in our DFT code (76 atoms): 85 s on 16 vCPUs (Intel Xeon).", "rev-vdW-DF2 single point on a slab in our DFT code, with a search for lower electronic states, 3 runs (76 to 83 atoms): 26 to 626 s each on 16 vCPUs (AMD EPYC).", "r²SCAN+rVV10 single point on a slab in our DFT code, with a search for lower electronic states, 2 runs (76 to 83 atoms): 201 to 210 s each on 16 vCPUs (AMD EPYC).", "optB88-vdW single point on a slab in our DFT code, with a search for lower electronic states, 2 runs (76 to 83 atoms): 106 to 108 s each on 16 vCPUs (AMD EPYC).", "RPBE single point on a slab in our DFT code, with a search for lower electronic states, 2 runs (76 to 83 atoms): 85 to 88 s each on 16 vCPUs (AMD EPYC, Intel Xeon).", "searches for saddles and their ends with a learned potential, and not DFT (83 atoms): 19 s on one shared H100.", "rev-vdW-DF2 force constants of an adsorbate by finite differences in our DFT code, 2 runs (83 atoms): 702 to 789 s each on 16 vCPUs (AMD EPYC)."]}